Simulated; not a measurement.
{"material": "amorphous SiO₂/largely crystalline HfO₂ with an oxide layer of 75% Pm and 25% Sn", "family": "dipole layers between amorphous silica and largely crystalline hafnia", "design": {"dopant": "Sn", "codopant": "Pm", "share": 75}, "added_cations_1e14_per_cm2": {"Pm": 5.44, "Sn": 1.81}, "method": "Learned potentials made this structure. NEP89 quenched the two films, and PET-MAD relaxed them, and then, with every mass set to 25 u, melted the middle of the stack at 5000 K, held it at 3200 K for 4.5 ps, cooled it to 1400 K in 9 ps and then to 100 K, and relaxed it. r²SCAN in our DFT code at 500 eV (PAW, Γ point, dipole correction) then relaxed it for up to 12 steps, towards 0.12 eV/Å. Atoms tagged 0 stayed where the potentials put them, and those tagged 2 moved as one body. The undoped stacks' and crystalline oxides' values were calculated beforehand in our DFT code, with the same PAW files. A threshold shift is the vacuum step of a blank, which is the same stack with a layer of HfO₂, less this stack's. The learned potential is poor for open 4f shells, so it melted La in place of Pm, and only the DFT relaxation tells the two apart. There Pm is trivalent, with its 4f electrons held in the core, so their levels are left out of the gap.", "check_against_measurements": "This method missed its check: for six elements, differences between mean shifts were 0.32 V off, where 0.25 was allowed and predicting no change gives 0.44. That supports a large change's direction, and not its size. The other quantities are unchecked. No measured shift was compared for Pm. No measured shift was compared for Sn.", "limits": "There is no silicon channel, gate metal or fixed charge, and the layer was put at the interface by hand. The potentials have no explicit long-range electrostatics. PET-MAD's energies favour large dipoles more than r²SCAN's do, so it probably exaggerates differences between layers. The slab's free faces can set its gap. The melt's height is fixed by an assumed volume for each oxide, which the added thickness mostly repeats.", "note": "This is one small glass. Its step scatters from glass to glass by 0.6 to 1.2 V, depending on the layer, so only the mean of many is a prediction. A state's shares are as our DFT code divides it among the atoms, and another division would give other shares.", "caution": "Some of these results are doubtful; see the notes after them.", "zero_of_the_shifts": "The blank only adds HfO₂ to HfO₂, which should shift nothing, yet its vacuum step lies 0.26 ± 0.05 V from that of the stack with no layer, for an unknown cause. So the zero of these shifts is unsure by about that much, and those from the blank were mostly more negative than the measured ones.", "threshold_shift_of_all_cells_V": {"mean": -0.425, "standard_error": 0.08, "cells": 123, "mean_from_the_stack_with_no_layer": -0.168}, "r2SCAN": {"vacuum_step_hafnia_less_silica_eV": -1.16, "slab_gap_eV": 3.579, "highest_filled_state_shares": {"O": 0.95, "Si": 0.01, "Hf": 0.01, "Pm": 0.03, "Sn": 0.0}, "lowest_empty_state_shares": {"O": 0.58, "Si": 0.02, "Hf": 0.09, "Pm": 0.05, "Sn": 0.27}, "threshold_shift_V": 0.192, "largest_force_left_eV_per_angstrom": 0.103, "dopants": {"Pm": {"effective_coordination_number": 5.13, "oxygen_bond_angstrom": 2.357, "share_of_its_oxygens_on_Si": 0.46, "share_of_its_oxygens_on_Hf": 0.54}, "Sn": {"effective_coordination_number": 5.12, "oxygen_bond_angstrom": 2.065, "share_of_its_oxygens_on_Si": 0.2, "share_of_its_oxygens_on_Hf": 0.7}}, "Si_O_Si_bridges": 42, "oxygens_on_one_Si": 12, "O_O_bonds": 0}, "structure_from_the_learned_potentials": {"cell_angstrom": [10.5, 10.5, 29.0], "elements": "O O O Si O O Si O O Si Si Si O O Si Si O Si O Si O Si Si Si O O Si O Si O O O Si Si O O Si O O Si O O Si O O O O O O O O O O Si O Si Si O O Si O O O O O O O O Si O O O O Hf Hf O O O O O O O O Hf Hf O O Hf O O O Hf O O O O Hf Hf O O O O Hf O Hf O O O Hf O Hf Hf O O O O O Hf Hf Hf O O O Hf Hf O O Hf O Hf O O O Hf O Hf O O O O Hf O Hf O Pm O O O O Pm O O Sn Pm O O Sn O O O Pm Pm Pm O O", "tags": "011011110011110001000010000011011101011110111101000011001110011110001010212112212221211212111111112222111222212212111221122122111222221121122211111111111111111111111", "positions_angstrom": [[9.99, 1.163, 5.203], [6.876, 1.064, 10.904], [8.582, 0.767, 14.172], [6.334, 0.602, 6.993], [10.299, 8.433, 9.151], [7.375, 4.339, 18.339], [9.394, 3.392, 10.872], [0.349, 9.145, 11.702], [8.33, 4.993, 7.696], [7.31, 4.896, 8.96], [0.046, 1.645, 9.061], [4.53, 8.529, 9.748], [8.374, 9.446, 10.615], [0.149, 3.005, 9.952], [10.016, 8.405, 7.584], [2.273, 7.023, 6.813], [2.165, 5.665, 5.915], [6.049, 7.09, 10.869], [5.89, 4.426, 8.279], [10.462, 2.546, 5.992], [2.137, 4.033, 7.984], [7.879, 7.685, 5.77], [3.611, 3.134, 11.08], [8.198, 4.75, 6.079], [9.816, 9.944, 7.083], [5.176, 10.099, 6.441], [4.969, 8.501, 6.663], [7.59, 0.715, 5.974], [6.118, 1.928, 12.089], [6.9, 6.248, 9.767], [8.616, 7.689, 7.207], [5.227, 3.096, 11.414], [0.228, 5.994, 11.371], [9.782, 8.595, 10.683], [2.608, 6.528, 8.338], [8.051, 3.88, 10.046], [9.007, 10.452, 5.758], [2.815, 3.0, 12.453], [3.312, 4.489, 10.22], [7.762, 0.248, 9.808], [3.39, 1.814, 10.116], [3.49, 7.952, 6.218], [4.734, 7.509, 15.711], [6.625, 6.86, 12.328], [9.068, 1.086, 9.385], [5.394, 0.854, 13.065], [8.546, 9.016, 5.006], [9.459, 7.033, 11.139], [6.987, 0.029, 8.358], [0.841, 7.789, 6.862], [8.214, 6.169, 5.236], [1.482, 3.083, 5.631], [4.387, 7.072, 10.561], [8.667, 2.213, 13.444], [6.249, 7.796, 5.925], [5.566, 3.624, 6.88], [2.278, 5.151, 9.17], [6.029, 6.885, 16.532], [1.204, 0.609, 9.5], [2.477, 4.132, 6.399], [10.492, 2.224, 7.575], [9.28, 2.163, 11.935], [2.518, 0.159, 11.993], [3.363, 9.611, 9.816], [3.523, 6.404, 15.603], [5.664, 2.043, 7.193], [4.088, 3.887, 6.252], [4.992, 8.235, 8.252], [2.566, 0.448, 10.413], [6.736, 4.058, 5.832], [0.949, 5.608, 9.983], [9.41, 3.754, 5.649], [3.484, 0.485, 21.98], [3.572, 0.621, 19.814], [2.071, 5.742, 22.465], [7.164, 2.796, 13.066], [4.749, 2.391, 19.78], [8.692, 2.243, 23.945], [8.694, 9.239, 23.946], [4.696, 4.573, 17.845], [0.956, 0.492, 22.18], [6.207, 3.993, 22.18], [0.634, 9.243, 23.992], [8.69, 4.099, 19.854], [9.988, 0.491, 23.572], [9.46, 3.384, 14.249], [10.079, 3.964, 18.282], [2.072, 9.242, 22.465], [7.612, 2.298, 20.245], [8.693, 5.743, 23.947], [2.243, 3.93, 18.351], [0.884, 5.712, 18.521], [10.12, 1.841, 19.762], [7.558, 9.196, 20.39], [1.056, 4.918, 16.374], [8.453, 7.694, 14.314], [6.117, 9.148, 17.761], [8.759, 0.344, 19.908], [8.735, 7.486, 21.988], [3.442, 9.24, 23.938], [8.736, 0.487, 21.989], [0.634, 2.243, 23.993], [8.807, 0.509, 16.234], [8.06, 2.462, 16.415], [6.158, 5.966, 18.584], [6.208, 0.494, 22.18], [3.482, 3.989, 21.982], [0.954, 3.992, 22.177], [4.735, 7.492, 23.567], [10.189, 7.16, 17.792], [7.324, 9.243, 22.473], [2.07, 2.243, 22.465], [2.149, 9.755, 14.834], [5.882, 2.242, 23.993], [10.026, 5.815, 20.03], [4.812, 5.658, 20.113], [2.272, 2.252, 20.323], [4.735, 0.491, 23.565], [9.988, 3.991, 23.571], [1.023, 2.217, 18.501], [2.781, 9.236, 20.246], [0.957, 7.491, 22.179], [6.209, 7.493, 22.182], [3.651, 4.026, 19.865], [4.735, 3.992, 23.566], [5.882, 5.741, 23.994], [3.572, 2.895, 15.691], [8.729, 7.633, 16.348], [7.284, 9.442, 16.001], [7.322, 2.243, 22.472], [3.44, 2.24, 23.936], [3.442, 5.743, 23.937], [0.635, 5.741, 23.992], [9.988, 7.491, 23.571], [4.383, 8.831, 16.651], [8.984, 7.637, 19.824], [3.484, 7.488, 21.98], [5.24, 7.832, 19.032], [10.039, 9.319, 19.63], [8.733, 3.99, 21.989], [7.323, 5.743, 22.474], [5.882, 9.244, 23.993], [3.5, 7.355, 19.885], [2.216, 5.692, 20.322], [6.235, 2.346, 17.977], [7.508, 5.837, 20.303], [5.12, 0.15, 18.583], [7.691, 7.639, 18.194], [1.117, 6.455, 12.588], [3.159, 1.374, 14.006], [5.95, 8.776, 10.598], [9.81, 4.675, 11.797], [9.681, 3.767, 16.25], [6.843, 9.196, 13.454], [8.804, 5.573, 15.844], [9.941, 9.322, 16.304], [3.112, 4.616, 16.441], [2.273, 0.649, 18.238], [5.001, 8.116, 14.231], [0.06, 1.767, 16.702], [1.747, 9.126, 16.998], [2.158, 8.489, 12.956], [8.251, 5.626, 13.52], [7.816, 0.306, 18.072], [2.408, 7.08, 18.196]]}, "structure_after_r2SCAN": {"cell_angstrom": [10.5, 10.5, 29.0], "elements": "O O O Si O O Si O O Si Si Si O O Si Si O Si O Si O Si Si Si O O Si O Si O O O Si Si O O Si O O Si O O Si O O O O O O O O O O Si O Si Si O O Si O O O O O O O O Si O O O O Hf Hf O O O O O O O O Hf Hf O O Hf O O O Hf O O O O Hf Hf O O O O Hf O Hf O O O Hf O Hf Hf O O O O O Hf Hf Hf O O O Hf Hf O O Hf O Hf O O O Hf O Hf O O O O Hf O Hf O Pm O O O O Pm O O Sn Pm O O Sn O O O Pm Pm Pm O O", "tags": "011011110011110001000010000011011101011110111101000011001110011110001010212112212221211212111111112222111222212212111221122122111222221121122211111111111111111111111", "positions_angstrom": [[9.99, 1.163, 5.203], [6.744, 1.047, 10.888], [8.197, 1.017, 13.972], [6.334, 0.602, 6.993], [10.244, 8.432, 9.16], [6.8, 4.729, 17.985], [9.407, 3.458, 10.831], [0.233, 9.257, 11.678], [8.33, 4.993, 7.696], [7.31, 4.896, 8.96], [-0.004, 1.65, 9.064], [4.428, 8.495, 9.715], [8.268, 9.469, 10.584], [0.169, 3.011, 9.948], [10.016, 8.405, 7.584], [2.273, 7.023, 6.813], [2.165, 5.665, 5.915], [5.896, 7.028, 10.848], [5.89, 4.426, 8.279], [10.462, 2.546, 5.992], [2.137, 4.033, 7.984], [7.879, 7.685, 5.77], [3.401, 3.097, 10.965], [8.198, 4.75, 6.079], [9.816, 9.944, 7.083], [5.176, 10.099, 6.441], [4.969, 8.501, 6.663], [7.59, 0.715, 5.974], [5.924, 2.012, 11.957], [6.866, 6.231, 9.803], [8.616, 7.689, 7.207], [5.017, 3.091, 11.201], [0.2, 6.067, 11.269], [9.694, 8.661, 10.672], [2.608, 6.528, 8.338], [8.054, 3.886, 10.008], [9.007, 10.452, 5.758], [2.592, 2.915, 12.315], [3.111, 4.525, 10.256], [7.705, 0.295, 9.806], [3.21, 1.8, 9.969], [3.49, 7.952, 6.218], [4.157, 7.833, 15.384], [6.358, 6.819, 12.346], [8.995, 1.164, 9.401], [5.2, 1.004, 13.005], [8.546, 9.016, 5.006], [9.381, 7.096, 11.162], [6.987, 0.029, 8.358], [0.841, 7.789, 6.862], [8.214, 6.169, 5.236], [1.482, 3.083, 5.631], [4.279, 7.006, 10.442], [8.382, 2.457, 13.273], [6.249, 7.796, 5.925], [5.566, 3.624, 6.88], [2.175, 5.176, 9.138], [5.415, 7.17, 16.196], [1.074, 0.532, 9.493], [2.477, 4.132, 6.399], [10.492, 2.224, 7.575], [9.202, 2.265, 11.894], [2.559, 0.092, 11.906], [3.262, 9.579, 9.683], [2.926, 6.75, 15.23], [5.664, 2.043, 7.193], [4.088, 3.887, 6.252], [4.992, 8.235, 8.252], [2.481, 0.396, 10.331], [6.736, 4.058, 5.832], [0.784, 5.68, 9.819], [9.41, 3.754, 5.649], [2.84, 0.895, 21.606], [2.973, 1.021, 19.441], [1.428, 6.152, 22.091], [6.933, 3.01, 12.784], [4.139, 2.786, 19.455], [8.049, 2.653, 23.571], [8.051, 9.649, 23.572], [4.1, 4.904, 17.473], [0.313, 0.902, 21.806], [5.564, 4.403, 21.806], [-0.009, 9.653, 23.618], [8.088, 4.537, 19.507], [9.344, 0.901, 23.198], [9.065, 3.71, 14.052], [9.509, 4.359, 17.984], [1.429, 9.651, 22.092], [6.978, 2.7, 19.854], [8.05, 6.153, 23.574], [1.657, 4.302, 17.985], [0.325, 6.117, 18.162], [9.504, 2.218, 19.428], [6.92, 9.595, 20.012], [0.478, 5.3, 16.047], [8.184, 8.087, 14.002], [5.547, 9.539, 17.44], [8.152, 0.727, 19.56], [8.092, 7.896, 21.614], [2.799, 9.649, 23.564], [8.092, 0.897, 21.615], [-0.01, 2.652, 23.619], [8.254, 0.868, 15.986], [7.457, 2.814, 16.13], [5.545, 6.326, 18.181], [5.565, 0.904, 21.806], [2.839, 4.399, 21.608], [0.311, 4.402, 21.803], [4.092, 7.902, 23.193], [9.631, 7.563, 17.483], [6.68, 9.653, 22.099], [1.427, 2.653, 22.091], [1.713, 10.044, 14.682], [5.238, 2.652, 23.62], [9.428, 6.212, 19.678], [4.205, 6.049, 19.73], [1.656, 2.644, 19.959], [4.092, 0.901, 23.192], [9.344, 4.401, 23.197], [0.426, 2.602, 18.185], [2.186, 9.638, 19.858], [0.314, 7.901, 21.805], [5.565, 7.903, 21.808], [3.053, 4.42, 19.491], [4.092, 4.401, 23.192], [5.239, 6.151, 23.62], [2.988, 3.164, 15.377], [8.231, 8.033, 16.026], [6.765, 9.701, 15.664], [6.679, 2.653, 22.098], [2.797, 2.65, 23.562], [2.799, 6.153, 23.563], [-0.008, 6.15, 23.618], [9.344, 7.901, 23.197], [3.849, 9.178, 16.304], [8.37, 8.017, 19.466], [2.841, 7.897, 21.607], [4.663, 8.221, 18.682], [9.422, 9.71, 19.301], [8.089, 4.4, 21.615], [6.68, 6.152, 22.1], [5.239, 9.654, 23.619], [2.918, 7.761, 19.516], [1.609, 6.098, 19.943], [5.715, 2.704, 17.781], [6.896, 6.251, 19.943], [4.508, 0.57, 18.195], [7.108, 8.006, 17.832], [1.149, 6.549, 12.42], [2.963, 1.432, 13.887], [5.792, 8.744, 10.666], [9.8, 4.762, 11.727], [9.048, 4.125, 16.014], [6.426, 9.344, 13.218], [8.268, 5.94, 15.541], [9.43, 9.738, 16.12], [2.518, 4.916, 16.046], [1.658, 1.021, 17.885], [4.442, 8.432, 13.886], [-0.565, 2.122, 16.443], [1.158, 9.54, 16.775], [1.961, 8.62, 12.969], [8.24, 5.985, 13.233], [7.143, 0.685, 17.751], [1.831, 7.516, 17.833]]}, "notes_on_the_results": {"known_limit": "Where our DFT code holds a lanthanide's 4f shell in the core, it uses pslibrary's PAW files with an added f projector. That projector was set by agreement with VASP, so a repeat in VASP isn't wholly independent. "}, "run_times": ["melt and quench of 2 cells with the learned potential PET-MAD, 64 runs (165 atoms): 2,199 to 6,314 s each on 4 vCPUs (AMD EPYC, Intel Xeon).", "r²SCAN relaxation in our DFT code, 126 runs (165 atoms): 157 to 1,215 s each on 16 vCPUs (AMD EPYC, Intel Xeon).", "HSE06 single point in our DFT code, 4 runs (165 atoms): 413 to 1,012 s each on 16 vCPUs (AMD EPYC, Intel Xeon)."]}